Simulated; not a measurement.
{"step": "H2* → 2 H*", "face": "tetragonal WSi₂(112)", "about": "Part of a network of reactions for the thermal atomic layer deposition of WSi2 on itself. The slab was cut from the crystal at rev-vdW-DF2's lattice (a = 3.226, c = 7.858 Å), and is 8.4 Å thick, with its lowest 57% of atoms held and Si outermost. In rev-vdW-DF2 it had the lowest surface energy of 19 endings of 9 low-index faces that aren't polar, each in its smallest cell, at chemical potentials midway between those of the film's equilibria with its two neighbouring solids. In rev-vdW-DF2's tests of this slab with Cl, CO and an adatom, a finer k-mesh than the energies' moved an energy of adsorption by up to 0.005 eV (0.3%), a wider cell (where the site was the same) by 0.04 eV (2.4%), and more held layers by 0.09 eV (5.5%), where the percentages are of those energies' mean size. Its outer atoms shift off their symmetric places, in patterns that lie within 0.02 eV a cell of one another. The film is taken to be this form of the crystal, though it may grow in another, or be amorphous.", "method": "Plane-wave PAW DFT in our DFT code. rev-vdW-DF2 made the structures and vibrations, from starts that learned potentials proposed, and r²SCAN+rVV10, optB88-vdW and RPBE are single points on those structures. optB88-vdW is close kin to rev-vdW-DF2, so their agreement shows little, and RPBE has no dispersion, so it binds large fragments too weakly. A star marks what is adsorbed. Each fragment is alone in its cell on a clean face, where a film that grows is crowded and rough. Energies are electronic, with no zero-point energy unless they say so. The slab is W24Si60, with its lowest 48 atoms held, in a cell of 1.24 nm² by 25 Å, with a dipole correction. Its k-mesh is 2×2 shifted for structures and 3×3 for energies, which are extrapolated from a Gaussian smearing of 0.2 eV. Each energy had a search for lower electronic states. rev-vdW-DF2's also tested for a magnet, and the other methods have spin only where it found one. Wavenumbers are with the slab held still, so by the reduced mass the stretch of a bond to one of its atoms is too low, by up to about half where that atom is much the lighter. Reactants and products are each at their lowest found, and apart, from runs that aren't among those timed here. For a metal complex that any cycle doses, a whole silane, H2, O2, O3 and N2O, that is only among the forms in which it lands from the gas. Free molecules and solids were relaxed in rev-vdW-DF2 too, in cells and meshes of their own, and each method has one cutoff for them and the slab. Atoms count as bonded within 1.22 times the sum of their covalent radii plus 0.1 Å, and hollows of different stacking aren't told apart.", "search": "The learned potential PET-MAD began 18 scans and 40 guesses with the bonds half made, and refined the lowest, which it also tried at 24 other places. Another learned potential climbed from 32 copies of the lowest tops. DFT tried 4 of the lowest paths, and a lower one may exist. Moves between sites and conformers are taken to be faster than the step. One calculator jumped between all these structures, which is the likely cause of any warning on its trajectory's energy.", "known_errors": ["Against 15 barriers of small molecules on Ru, Rh, Ir and NiAl, derived from measurements (three are those of functionals that match molecular beams, one of them RPBE), the mean absolute error was 0.41 eV (46% of the mean size) in rev-vdW-DF2, 0.50 (55%) in r²SCAN+rVV10, 0.35 (39%) in optB88-vdW and 0.16 (18%) in RPBE. On average rev-vdW-DF2 put the 7 from the gas 0.56 eV (77%) too low, the 5 splittings on the surface 0.29 eV (31%) too low and the 3 recombinations 0.28 eV (22%) too high. In rev-vdW-DF2, 29 differences between them of over 0.2 eV (0.87 on average) were 58% off, and 86% had the right sign. So rev-vdW-DF2 missed our pass mark (0.2 eV and 25%, with differences under 50% off and 85% right in sign). RPBE met it. Trends between faces are barely tested. No measured case had a halogen, a precursor or a large ligand, or was on Mo or a silicide.", "A random 162 steps were searched again on PET-MAD alone, about three times as hard and from another seed. In rev-vdW-DF2 its top was over 0.1 eV lower (about 14% of a typical barrier) in 24, and that much higher in 11. Only 10 of the lower ones were converged saddles that lead to the products, and those were at most 0.5 eV lower.", "As a test of the program alone, VASP made r²SCAN+rVV10 single points on the same structures for 1099 steps of smaller fragments without spin. Its barriers differed from our DFT code's by a mean 0.004 eV (0.6% of their mean size), and by at most 0.03."], "outcome": "The top is a saddle that was converged on DFT's forces, with a negative curvature along its mode. DFT relaxations from its two sides gave the structures before and after it. Those could stop at 0.05 eV/Å, so either may be a shelf and no true minimum.", "top_above_the_reactants_eV": {"rev-vdW-DF2": 0.65, "r²SCAN+rVV10": 0.6, "optB88-vdW": 0.72, "RPBE": 0.73, "range": "0.13 eV, 19% of their mean size (0.12 eV without RPBE)"}, "top_above_the_free_molecule_eV": {"rev-vdW-DF2": 0.59, "r²SCAN+rVV10": 0.55, "optB88-vdW": 0.64, "RPBE": 0.75, "range": "0.20 eV, 32% of their mean size (0.09 eV without RPBE)", "signs": "agree"}, "reaction_energy_eV": {"rev-vdW-DF2": -1.08, "r²SCAN+rVV10": -1.31, "optB88-vdW": -1.08, "RPBE": -1.06, "range": "0.25 eV, 22% of their mean size (0.23 eV without RPBE)", "signs": "agree"}, "rates": {"about": "By transition-state theory, at kT/h over the highest in free energy of the top and the two sides, with no tunnelling, diffusion or count of equivalent paths. Where two fragments meet, a constant is per site, and is to be multiplied by both coverages. The adsorbate's atoms vibrate harmonically on a rigid slab, with imaginary modes and those under 50 cm⁻¹ raised to that, which understates the entropy of what is loosely bound.", "°C": [200, 300, 400], "forward": {"rev-vdW-DF2_zero_point_change_to_the_top_eV": -0.01, "rev-vdW-DF2_prefactor_over_the_top_at_300_°C_per_s": "1.0e+10", "log10_rate_constant_per_s": {"rev-vdW-DF2": [3.4, 4.4, 5.1], "r²SCAN+rVV10": [3.8, 4.8, 5.4], "optB88-vdW": [2.7, 3.8, 4.6], "RPBE": [2.5, 3.7, 4.5], "range": [1.3, 1.1, 0.9], "range_without_RPBE": [1.1, 1.0, 0.8]}}, "backward": {"rev-vdW-DF2_zero_point_change_to_the_top_eV": -0.1, "rev-vdW-DF2_prefactor_over_the_top_at_300_°C_per_s": "8.9e+12", "log10_rate_constant_per_s": {"rev-vdW-DF2": [-4.5, -1.4, 0.8], "r²SCAN+rVV10": [-6.5, -3.0, -0.6], "optB88-vdW": [-5.2, -2.0, 0.3], "RPBE": [-5.2, -2.0, 0.3], "range": [2.0, 1.6, 1.4], "range_without_RPBE": [2.0, 1.6, 1.4]}}, "from_the_gas": {"about": "Of an ideal gas that is trapped at every collision, and then either leaves or takes this step, on 15 sites a nm².", "collisions_per_site_and_s_at_10_Pa": [57000.0, 52000.0, 48000.0], "log10_chance_per_collision": {"rev-vdW-DF2": [-7.9, -6.8, -6.1], "r²SCAN+rVV10": [-7.5, -6.5, -5.8], "optB88-vdW": [-8.5, -7.3, -6.5], "RPBE": [-9.7, -8.3, -7.3], "range": [2.2, 1.8, 1.5], "range_without_RPBE": [1.0, 0.8, 0.7]}}}, "in_rev-vdW-DF2": {"apart": {"H2*": "no bond to the slab", "H*": "H to 1 Si"}, "along_the_path": {"before": {"eV_against_the_top_on_the_structures_mesh": -0.7, "parting_H1–H2_Å": 0.75, "bonded": "no bond to the slab"}, "top": {"eV_against_the_top_on_the_structures_mesh": 0.0, "parting_H1–H2_Å": 0.95, "bonded": "H to 1 Si (×2)"}, "after": {"eV_against_the_top_on_the_structures_mesh": -1.07, "parting_H1–H2_Å": 2.94, "bonded": "H to 1 Si (×2)"}}, "at_the_top": {"bonds_to_the_slab_Å": {"H1–Si(s)": [1.9], "H2–Si(s)": [1.77]}, "own_bonds_Å": {"H1–H2": 0.95}, "bader_charge_e": -0.29, "bader_charges_e": {"H1": -0.07, "H2": -0.22}, "work_function_eV": {"clean": 4.63, "with_it": 4.57}, "largest_move_of_a_slab_atom_Å": 0.43, "wavenumbers_cm-1": "847i 396 605 851 1113 1622", "structure_Å": "H1 0.00 0.00 1.04; H2 0.78 -0.40 1.41; Si(s) -1.13 -0.30 -0.46; Si(s) 1.65 -1.16 0.06"}}, "run_times": ["a search for a fragment's poses with the learned potential PET-MAD (86 atoms): 230 s on 16 vCPUs (AMD EPYC).", "a search for a step's saddles with the learned potential PET-MAD (86 atoms): 825 s on 16 vCPUs (AMD EPYC).", "rev-vdW-DF2 search for a saddle and its ends in our DFT code, with the learned potential PET-MAD choosing the steps, 2 runs (86 atoms): 610 to 1,187 s each on 16 vCPUs (AMD EPYC).", "rev-vdW-DF2 relaxation of a slab in our DFT code (84 atoms): 26 s on 16 vCPUs (AMD EPYC).", "rev-vdW-DF2 single point on a slab in our DFT code, with a search for lower electronic states, 3 runs (84 to 86 atoms): 16 to 216 s each on 16 vCPUs (AMD EPYC).", "r²SCAN+rVV10 single point on a slab in our DFT code, with a search for lower electronic states, 2 runs (84 to 86 atoms): 82 to 129 s each on 16 vCPUs (AMD EPYC).", "optB88-vdW single point on a slab in our DFT code, with a search for lower electronic states, 2 runs (84 to 86 atoms): 29 to 48 s each on 16 vCPUs (AMD EPYC).", "RPBE single point on a slab in our DFT code, with a search for lower electronic states, 2 runs (84 to 86 atoms): 19 to 33 s each on 16 vCPUs (AMD EPYC).", "searches for saddles and their ends with a learned potential, and not DFT (86 atoms): 20 s on one shared H100.", "rev-vdW-DF2 force constants of an adsorbate by finite differences in our DFT code (86 atoms): 118 s on 16 vCPUs (AMD EPYC)."]}